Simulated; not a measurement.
{"film": "amorphous In–Ga oxide (In:Ga = 1:2)", "defect": "one added H", "series": "Added H atoms in amorphous In–Ga oxide (In:Ga = 1:2), from site to site", "method": "Plane-wave PAW DFT in our DFT code, at the one k-point (¼, ¼, ¼) and at the film's own fixed lattice. r²SCAN found the structures, with the middle of a smooth cutoff at 330 eV in the searches and then at 540 eV. HSE06, DD-PBE0 and HISS are single points at those structures, at 510 eV. DD-PBE0 has 1/ε∞ = 0.284 of exact exchange, by the film's calculated ε∞, and HISS is a double range-separated hybrid. An even number of electrons was relaxed without spin, and then tested for a lower magnetic state in r²SCAN, but in the hybrids only at saddles with a narrow gap. \"HSE06, relaxed\" is no single point, but has each structure converged again in HSE06. At each charge DFT relaxed starting structures about the site, and for a full shell that stayed there a learned potential proposed more. The lowest form at the site was taken, which needn't be the lowest in the cell. Where hops were searched, it then settled, step by step, into any lower minimum that it reaches with its electrons kept, either over less than 0.2 eV or, if that minimum is no hop away, by a way no higher than its lowest hop. Values are for the settled form unless they say otherwise. H was searched throughout one sphere, of radius 3.5 Å about an O, so its forms lie at different places. At +1 it's a hydroxyl. At −1 it was searched as H⁻ on metal, and separately as a hydroxyl beside two electrons that metals trap within 4.2 Å of the H, and a level takes the lower of those in each method unless it says otherwise. That second search mostly began by drawing two metals together as the O between them made way. It had no learned potential, hops or settling, so how fast its form arises is unknown, and charge 0 wasn't started from it. A formation energy has the Fermi level at the conduction edge, counts O from ½O₂ and H from ½H₂ at rest, and has Kumagai and Oba's correction for a charge's images. A level (q/q′) is the Fermi level at which those charges tie. Levels are counted from the same method's conduction edge in the perfect cell, with its atoms at rest, so a negative one is in the gap and a positive one in the band. That edge is at Γ, from a 2×2×2 mesh. Electrons that spread over more than a quarter of the atoms are the band's, and give no value. Atoms' shares and charges, lengths and harmonic wavenumbers are r²SCAN's. A free energy adds the ideal gas and three modes for each atom that comes or goes, and no other change in the film's vibrations or edges. To see whether the glass itself had relaxed, each full shell's form was undone, with any missing O put back in the best of up to 25 holes. A form one hop away wasn't, and may include such a gain. It's the end of one of the lowest few hops, and others may end lower. In, Ga and Zn count as bonded to O within 2.65, 2.35 and 2.5 Å, and to H within 2.45, 2.2 and 2.25. A bond to O is broken or made if it passes that by 0.15 Å on both sides. Coordinates are in Å from the O, the vacant site, the H or the middle of two H.", "film's_making": "The film is modelled by 8 cubic, periodic and stoichiometric cells of 180 atoms, with no surface and no hydrogen of their own. A learned potential cooled each from a melt, at 10 K/ps from 1,900 to 700 K, at no pressure. r²SCAN relaxed the cells to zero pressure, though a cube keeps a shear stress of about 1 GPa, and aged them: it put a vacancy (neutral, and +2) or a proton at each O, or a hydride beside each metal atom, relaxed, undid that and relaxed again, and kept any form that was over 0.04 eV lower with no O–O or metal–metal bond. A wider search can still find lower ones. A sputtered or ALD film isn't made so, and its structure may differ.", "known_errors": "At 34 sites r²SCAN's search was repeated with twice the effort and another seed. Of their 60 forms, 49 kept their energy within 0.05 eV. Seven came out lower, by up to 0.4 eV (about 30% of r²SCAN's gap), and four higher, by up to 0.75. Forms in five compositions were relaxed again in cells eight times as large, in r²SCAN at the lower cutoff and with no new search. Some bare vacancies then gave their electrons to the band, and fell by 0.4 to 1.5 eV (30% of r²SCAN's gap or more), so the small cell can hold forms that a film wouldn't. They were all three neutral ones whose filled level lay within 0.3 eV of the conduction edge, three of 13 from there to 0.7, and seven of nine at +1 within 0.6, but none of 13 deeper forms. With electrons kept at the defect, 39 levels moved by 0.05 eV (root mean square; 4% of that gap), and 81 formation energies by 0.06, but 20 others, in which more than five atoms move over 0.5 Å, by 0.18 (15%). At the same structures, 16 r²SCAN levels differed in VASP by 0.04 eV, and 40 formation energies by 0.07 (root mean squares; 3 and 5% of the gap). From each method's conduction edge, 29 levels lay on average 0.57 eV higher in r²SCAN than in the RPA with G₀W₀'s edge, and 0.40 higher in HSE06 (19 and 14% of G₀W₀'s gap). DD-PBE0's and HISS's differed from the RPA's by 2 and 5% of it (root mean squares), though their gaps are 17% wider. Those tests were made before the hydroxyl was searched at −1. With about twice the starts its energy stayed within 0.05 eV at 17 of 24 sites, fell at six, by up to 0.3 eV (about 25% of r²SCAN's gap), and rose at one, by 0.4. A site then also starts from the whole cell's other minima, which lowered about one in eight, by a median of 0.3 eV and up to 1.2. Others may be missed by as much. In cells eight times as large, 20 forms with two electrons trapped beside one H were relaxed again too. Five of the nine whose filled level lay over r²SCAN's conduction edge or within 0.3 eV of it gave them to the band, but none of 11 deeper ones. With their electrons kept, their levels moved by 0.05 eV (root mean square; 3% of r²SCAN's gap). With the hydroxyl, 13 r²SCAN levels differed in VASP by 0.02 eV (2% of the gap), and 11 lay on average 0.57 eV over the RPA's, HSE06's 0.36 over, DD-PBE0's 0.04 under and HISS's 0.06 over (19, 12, 1 and 2% of G₀W₀'s gap). The correction for images puts its whole charge at the H, which by a model of two point charges lowers its level by about 0.02 eV.", "lab_check": "We found no measured thermodynamic level or formation energy of this defect in an amorphous film, so those and their trends with composition are unchecked. r²SCAN and HSE06 make H a shallow donor in crystalline ZnO, In₂O₃ and β-Ga₂O₃, as H or muonium is observed to be, while DD-PBE0 and HISS put its (+1/−1) level 0.3 eV under β-Ga₂O₃'s conduction edge. In dense amorphous InGaZnO₄ each method makes the lowest H⁺ stabler than the lowest H⁻ up to the conduction edge, in all eight cells, and in HSE06 no neutral atom was stable at any of 58 sites, as measured carriers and muons imply. A hydroxyl beside two trapped electrons, which was searched after that check, is stabler than the cell's lowest H⁺ at the edge in one of them in DD-PBE0 and HISS, and in none in r²SCAN or HSE06. With no bar set, H⁻'s filled level there (at the 50 or so sites where it stood out from the valence band) was on average 27% shallower in HSE06 than a measured state that grows with H but may be OH's, and 3 to 6% deeper in HISS and DD-PBE0. Five of hydrogen's harmonic wavenumbers in crystalline ZnO and In₂O₃ were 5.3% from measured ones in r²SCAN (root mean square, with the stretches' anharmonicity taken out), which just misses our bar of 5%. HSE06's gap of amorphous InGaZnO₄ is 21% under measured ones, and DD-PBE0's and HISS's are 8 to 9% over.", "cell": {"atoms": "In24 Ga48 O108", "side_Å": 13.02, "film's_density_g/cm³": 5.82}, "site": "cell 1, site 140, an O that was chosen at random, apart from its cell's others", "cell's_gap_eV": {"r²SCAN": 1.71, "HSE06": 2.76, "DD-PBE0": 3.79, "HISS": 3.72, "HSE06, relaxed": 2.85}, "calculated_static_permittivity_in_the_correction": 12.8, "charges": [{"charge": "+1", "starting_structures": "62, of which 10 went to another place or bonding", "hydrogen_is": "a hydroxyl", "hydrogen": [{"nearest_O_Å": 0.973, "next_O_Å": 1.97, "between_those_O_Å": 2.9, "nearest_O's_metals": "Ga at 1.92 Å (5 O), Ga at 2.04 Å (5 O)", "Bader_charge_e": 0.59}], "from_the_chosen_site_Å": 3.61, "film's_change": {"furthest_move": "Ga by 0.96 Å", "move_over_0.5_Å": "1 Ga and 3 O", "bonds_broken": "1 In–O and 2 Ga–O", "bonds_made": "1 In–O and 2 Ga–O"}, "atoms_within_3.5_Å_xyz": "H 0.00 0.00 0.00; O 0.26 0.34 0.87; O -0.26 -1.24 -1.50; Ga -1.02 -0.28 2.17; O 0.25 2.13 -1.10; Ga -0.06 2.35 0.69; O -2.22 -1.08 0.86; Ga -1.56 -2.16 -0.45; Ga 1.59 -1.85 -1.33; Ga 1.93 1.55 -1.62; O -1.73 1.97 1.51; O 2.68 -0.25 -1.46; O 2.24 -2.12 0.41; O 0.12 -1.77 2.68; Ga -0.04 -0.41 -3.26; Ga 1.94 -1.59 2.17", "H's_wavenumbers_cm⁻¹": [3583, 1030, 796], "formation_energy_eV": {"r²SCAN": -0.89, "HSE06": -0.82, "DD-PBE0": -0.44, "HISS": -0.62, "HSE06, relaxed": -0.8}, "of_which_the_images'_correction_in_r²SCAN_eV": 0.09}, {"charge": "0", "searched_without": "any start from the hydroxyl beside trapped electrons, which with one electron may be a form too, and the lowest", "starting_structures": "2, of which 1 trapped their charge elsewhere in the film and 1 gave electrons to the conduction band", "no_form": "r²SCAN found none here, and the hybrids weren't tried."}, {"charge": "−1", "searched_as": "H⁻ on metal", "starting_structures": "45, of which 6 went to another place or bonding and 13 gave electrons to the conduction band", "hydrogen_is": "H on metal", "hydrogen": [{"nearest_O_Å": 2.468, "its_metals": "In at 1.87 Å (5 O), In at 1.88 Å (5 O)", "Bader_charge_e": -0.46}], "from_the_chosen_site_Å": 2.8, "film's_change": {"furthest_move": "O by 0.92 Å", "move_over_0.5_Å": "3 O and 1 Ga", "bonds_broken": "2 Ga–O", "bonds_made": "1 In–O and 2 Ga–O"}, "atoms_within_3.5_Å_xyz": "H 0.00 0.00 0.00; In 1.10 -1.46 0.40; In -1.80 0.48 -0.30; O 1.30 -1.03 -1.83; O 1.58 0.09 1.90; O -1.05 2.37 0.07; O -0.77 1.19 -2.23; Ga 0.44 2.36 -1.20; Ga -0.26 -0.47 -2.70; O -0.80 -2.62 0.35; O -2.41 -0.58 1.33; O -1.65 -1.41 -1.87; O 1.64 2.81 0.16; Ga 2.20 1.80 1.60; O 2.02 1.58 -2.21", "H's_wavenumbers_cm⁻¹": [1655, 834, 760], "highest_filled_Kohn–Sham_level_with_over_8%_on_H,_where_near_or_over_the_valence_edge_eV": {"r²SCAN": -1.59, "HSE06": -2.5, "DD-PBE0": -3.5, "HISS": -3.36, "HSE06, relaxed": -2.53}, "formation_energy_eV": {"r²SCAN": 1.05, "HSE06": 0.89, "DD-PBE0": 0.44, "HISS": 0.45, "HSE06, relaxed": 0.87}, "of_which_the_images'_correction_in_r²SCAN_eV": 0.07, "to_add_for_a_free_energy_eV": {"for its H, against 0.05 bar of H₂": {"100 °C": 0.32}}}, {"charge": "−1", "searched_as": "a hydroxyl beside two trapped electrons", "starting_structures": "95, of which 35 gave electrons to the conduction band, 21 went to another place or bonding and 9 trapped their charge elsewhere in the film. The structure given was relaxed from a minimum of another search in this cell", "hydrogen_is": "a hydroxyl", "hydrogen": [{"nearest_O_Å": 0.974, "next_O_Å": 2.02, "between_those_O_Å": 2.84, "nearest_O's_metals": "Ga at 1.99 Å (5 O), In at 2.33 Å (4 O)", "Bader_charge_e": 0.58}], "trapped_electrons": {"of_the_highest_filled_level": "In with 4 O has 19% (and gains 0.54 e), In with 4 O has 18% (and gains 0.54 e)", "closest_of_those_metals": "In–In at 2.77 Å, against 3.39 in the perfect film"}, "from_the_chosen_site_Å": 2.66, "film's_change": {"furthest_move": "O by 2.15 Å", "move_over_0.5_Å": "7 O, 1 In and 4 Ga", "bonds_broken": "4 In–O and 6 Ga–O", "bonds_made": "2 In–O and 4 Ga–O"}, "atoms_within_3.5_Å_xyz": "H 0.00 0.00 0.00; O -0.89 -0.18 -0.34; O 1.10 1.48 0.81; Ga -1.30 -2.11 -0.09; O 0.69 -2.33 -0.98; In -1.08 1.69 -1.72; Ga 0.34 0.94 2.46; O -1.02 -0.27 2.54; Ga -2.37 0.42 1.48; O -0.33 -2.63 1.40; In 2.65 -1.40 -0.78; O -1.40 2.15 1.95; In -0.28 3.21 0.44; O 3.22 -0.01 0.66; O -3.26 0.92 -0.17; O -2.96 -1.58 0.86", "H's_wavenumbers_cm⁻¹": [3560, 983, 766], "trapped_electrons'_Kohn–Sham_level_eV": {"r²SCAN": -1.03, "HSE06": -1.72, "DD-PBE0": -2.66, "HISS": -2.36, "HSE06, relaxed": -1.87}, "formation_energy_eV": {"r²SCAN": 0.7, "HSE06": 0.4, "DD-PBE0": -0.05, "HISS": -0.04, "HSE06, relaxed": 0.36}, "of_which_the_images'_correction_in_r²SCAN_eV": 0.06, "relaxed_at_+1,_in_r²SCAN_at_the_lower_cutoff": {"over_the_form_given_at_+1_eV": 1.16, "film's_furthest_atom_from_its_first_place_Å": 0.99}}], "level_(+1/−1)_from_the_conduction_edge_eV": {"r²SCAN": 0.8, "HSE06": 0.61, "DD-PBE0": 0.19, "HISS": 0.29, "HSE06, relaxed": 0.58}, "that_level_with_each_form_at_−1_eV": {"searched as H⁻ on metal": {"r²SCAN": 0.97, "HSE06": 0.86, "DD-PBE0": 0.44, "HISS": 0.53, "HSE06, relaxed": 0.83}, "searched as a hydroxyl beside two trapped electrons": {"r²SCAN": 0.8, "HSE06": 0.61, "DD-PBE0": 0.19, "HISS": 0.29, "HSE06, relaxed": 0.58}}, "stable_charge_at_the_conduction_edge,_before_any_hop": {"r²SCAN": "+1", "HSE06": "+1", "DD-PBE0": "+1", "HISS": "+1", "HSE06, relaxed": "+1"}, "those_methods_agree_on_it": true, "notes": ["At charge +1, it settled outside the places or the bonding that were searched, and the values are for where it went.", "At charge +1, the film doesn't go back once the defect is undone, but in r²SCAN stays 0.33 eV over where it began.", "In the second form at −1, the film doesn't go back once the defect is undone, but in r²SCAN stays 1.37 eV over where it began."], "note_on_the_runs": "A run of rough relaxations has up to four, with the time of all and the steps of the longest.", "run_times": ["rough r²SCAN relaxations of a search, in our DFT code, 59 runs (180 to 181 atoms): 82 to 3,186 s each on 4 vCPUs (AMD EPYC, Intel Xeon).", "rough r²SCAN relaxations of a search, in our DFT code (181 atoms): 181 s on 8 vCPUs (AMD EPYC).", "relaxations with a learned potential, and not DFT, 2 runs (181 atoms): 8 s each on one shared H100.", "r²SCAN relaxation and single point, in our DFT code, 6 runs (180 to 181 atoms): 245 to 660 s each on 8 vCPUs (AMD EPYC, Intel Xeon).", "single points in HSE06, DD-PBE0, HISS, with the search for lower states, in our DFT code, 3 runs (181 atoms): 43 to 55 s each on one H100.", "HSE06 relaxation and single point, in our DFT code, 3 runs (181 atoms): 23 to 27 s each on one H100.", "r²SCAN force constants by finite differences, in our DFT code, 3 runs (181 atoms): 417 to 664 s each on 8 vCPUs (AMD EPYC, Intel Xeon).", "the molecule H₂ in each method, in our DFT code (2 atoms): 43 s on one H200.", "rough r²SCAN relaxations of a search, in our DFT code (180 atoms): 9 s on one H200.", "r²SCAN relaxation and single point, in our DFT code (180 atoms): 16 s on one H200.", "single points in HSE06, DD-PBE0, HISS, with the search for lower states, in our DFT code (180 atoms): 53 s on one H200.", "HSE06 relaxation and single point, in our DFT code (180 atoms): 28 s on one H200.", "single points in r²SCAN, HSE06, DD-PBE0, HISS, with the search for lower states, in our DFT code (180 atoms): 131 s on one H200.", "single points in HSE06, with the search for lower states, in our DFT code (180 atoms): 37 s on one H200."]}